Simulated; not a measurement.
{"formula": "Ca(OH)2", "space_group": "P-3m1", "property": "the elastic constants, and the bulk, shear and Young's moduli", "method": {"name": "small strains, starting from the crystal as relaxed in r²SCAN", "program": "VASP 6.6.1", "run_in": "r²SCAN", "as_run": ["VASP strained the relaxed crystal, in r²SCAN."], "by_quantity": ["bulk modulus: r²SCAN, Hill's mean"], "in_general": "The cell is strained slightly along each independent direction, its atoms are relaxed, and the elastic constants are read from the stresses, in the ground state's own method and magnetic order. The moduli are Hill's means for a dense polycrystal at 0 K. They say how a perfect crystal gives at first, and nothing of when it yields or breaks. Our DFT code, VASP or ABINIT gives the forces and stresses, and our own scripts fit the constants to them. Outside our DFT code they also relax the atoms, and they correct VASP's stress for its cutoff."}, "notes": ["VASP strained the relaxed crystal, in r²SCAN."], "caution": "Some of these results are doubtful; see the notes after them.", "values": {"bulk_modulus_in_GPa": 38, "shear_modulus_in_GPa": 22, "Young's_modulus_in_GPa": 56}, "structure": {"cell": {"a": 3.582, "c": 4.829}, "sites": [["Ca", "1a", 0, 0, 0], ["O", "2d", "1/3", "2/3", 0.2366], ["H", "2d", "1/3", "2/3", 0.4359]], "relaxed_in": "r²SCAN", "starting_structure": "a measured one from the Crystallography Open Database"}, "notes_on_the_results": {"notes": ["Elastic constants in GPa (atoms relaxed under strains of about 1%, x along a and y in the plane of a and b): C₁₁ = 108, C₁₂ = 34.2, C₁₃ = 12.1, C₃₃ = 46.8, C₄₄ = 11.9, C₁₄ = −0.3.", "A polycrystal, by Hill's mean: bulk modulus 38.1 GPa, shear modulus 22.5 GPa, Young's modulus 56.4 GPa, Poisson's ratio 0.25. The crystal is so anisotropic that the mean is only a rough guide, since Reuss's and Voigt's bounds put the shear modulus between 19.1 and 25.8 GPa."]}, "run_times": {"this_calculation": ["The learned potential PET-OMat, finite-difference Hessian to precondition DFT's relaxation, 5 runs (5 atoms): 11 to 17 s each on 4 vCPUs (AMD EPYC), summing to 64 s.", "VASP, r²SCAN relaxation in a fixed cell for the elastic constants, 5 runs (5 atoms, 384 k-points): from 33 s (1 step) to 3.2 min (4 steps) on 4 vCPUs (AMD EPYC), summing to 12 min.", "Together these used 50 vCPU-minutes."]}}